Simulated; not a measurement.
{"formula": "Y2Pt4GaAl3", "space_group": "P-4m2", "property": "optical response and colour of a metal", "method": {"name": "r²SCAN", "program": "dft", "known_error": "In our tests on 21 metals, its reflectance near 633 nm missed the measured one by 4 percentage points in the median, but by 19 to 28 in copper, TiN and AuAl₂, and in an earlier test by 38 in VN."}, "notes": ["The spectrum is that of independent particles, without local fields or spin–orbit coupling. The free electrons' damping isn't calculated, but taken as 0.1 eV. The transitions between bands are smeared by 0.1 eV, and their lifetimes, which would smooth peaks and dips, are left out.", "A reflectance is a flat surface's at normal incidence, and the colour is that of its mirror reflection in daylight. They and ε are means over polarisations. The film is free-standing and has that mean ε, and the sunlight is AM1.5G. The sphere is far smaller than the wavelength, and a value for a range is a mean over photon energy.", "The lowest plasmon is taken as the first energy at which ε₁ rises through zero with an ε₂ under 2, or under 5 if that zero is sharp. The strongest peak of energy loss can lie far higher. Over 8 eV ε₁ often grazes zero, so the plasmon can be many eV wide, and another zero could have counted. Its energy hasn't been tested against measurement."], "structure": {"cell": {"a": 4.145, "c": 10.579}, "sites": [["Y", "2g", 0, 0.5, 0.2565], ["Pt", "1a", 0, 0, 0], ["Pt", "1b", 0.5, 0.5, 0], ["Pt", "2g", 0, 0.5, 0.639], ["Ga", "1c", 0.5, 0.5, 0.5], ["Al", "1d", 0, 0, 0.5], ["Al", "2g", 0, 0.5, 0.8681]], "relaxed_in": "r²SCAN", "starting_structure": "a calculated one from the Alexandria database"}, "values": {"unscreened_plasma_energy_of_free_electrons_eV": 4.09, "least_unscreened_plasma_energy_over_polarisations_eV": 2.63, "polarisation_of_plasmon_and_onset": "across c", "lowest_plasmon_eV": 15.85, "interband_onset_eV": null, "reflectance_percent": {"450 nm": 44, "550 nm": 56, "633 nm": 61, "650 nm": 62}, "permittivity_at_633_nm": {"ε1": -7.7, "ε2": 15}, "interband_ε2": {"0.5 eV": 78, "0.75 eV": 55, "1 eV": 43, "1.25 eV": 30, "1.5 eV": 23, "2 eV": 14, "3 eV": 8.8, "5 eV": 7.6}, "plasmonic_quality_−ε1/ε2_at_633_nm": 0.53, "colour_CIELAB": {"L*": 80, "a*": 0, "b*": 13, "C*": 13}, "sunlight_absorbed_by_an_opaque_piece_percent": 37, "daylight_through_a_10_nm_film_percent": 36, "width_of_hyperbolic_range_eV": 0.0, "absorption_of_a_small_sphere_in_water_um2_per_um3": {"400 to 700 nm": 24, "700 to 1350 nm": 5.1}, "mean_interband_ε2_from_800_to_2500_nm": 44}, "ground_state": {"method": "r²SCAN", "program": "dft", "energy_above_hull_meV_per_atom": 29, "magnetic_order": "none"}, "notes_on_the_results": {"notes": ["The free electrons' plasma energy is 4.09 eV (4.6 across c and 2.6 along c). The plasmon is given for light polarised across c, where the crystal conducts best. That polarisation's ε₁ first rises through zero at 2.62 eV, but with an ε₂ of 11 that is too damped to count as a plasmon. The lowest zero that is sharp, or has little loss, is the plasmon at 15.85 eV. By axis, the lowest plasmons are: none under 8 eV (a zero at 2.62 eV is too damped) across c and 2.88 eV (a zero at 0.29 eV is too damped) along c.", "Up to 8 eV, the mean ε₂ of the transitions between bands has a local peak of 10 at 4.5 eV. For light polarised across c, the ε₂ of the transitions between bands is already over 1 at 0.3 eV, the lowest energy that is looked at, so no onset is given. A clear window, in which it stays under 1 just above the plasmon, is looked for only where the plasmon lies under 5 eV.", "At 633 nm, by axis, ε is −5.5 + 15i across c and −12 + 14i along c. Depending on the polarisation, it reflects 58% across c and 69% along c, a contrast of 11 points.", "Between 0.5 and 5 eV, a small sphere of it in water absorbs with its most prominent peak at 2.75 eV, where its cross-section for each volume is 36 μm² per μm³ and ε is −2.2 + 4.4i for the polarisation that absorbs most. By 5 eV that cross-section has risen further, to 66. The sphere's plasmon needs ε₁ near −3.5 and a small ε₂.", "From 2.89 eV to 3.58 eV, ε₁ is negative for one polarisation and positive for another, and that is the widest of several such stretches. But to count as hyperbolic it has to be larger in size than ε₂ in both, and no such range is 0.05 eV wide. Within that stretch it comes nearest at 3.24 eV, where ε is −1.7 + 9.4i across c and 4.0 + 5.3i along c."]}, "run_times": {"this_property": ["r²SCAN single point with independent-particle optics (10 atoms, 324 k-points, 162-point k-mesh for the optics, 145 bands, k·p interpolation between the k-points): 96 s on 4 vCPUs (AMD EPYC)."]}}